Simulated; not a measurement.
{"formula": "Ti2RhIrAs2", "space_group": "Pm", "property": "point defect", "of": {"defect": "O on As's site", "site": ["As", "1a", 0.3745, 0, 0.1239]}, "method": {"name": "HSE06 supercell at one k-point, with the atoms held where r²SCAN left them after a search in PBEsol, and corrected for its size", "program": "VASP 6.6.1, with our DFT code for the band gap and the permittivities, and pydefect 0.10.1 for the correction"}, "notes": ["This method has missed carriers that trap themselves on low-spin Co in its oxides, so it may miss one on Ir and Rh here, and a level near a band edge may in truth be deeper.", "Only the nearest neighbours are listed, so longer bonds may be left out.", "The remaining notes are on the crystal's structure and ground state.", "The gap in r²SCAN is typically 20 to 30% too narrow, by our tests."], "caution": "Some of these results are doubtful; see the notes after them.", "structure": {"cell": {"a": 7.2, "b": 4.158, "c": 13.784, "beta": 100.03}, "sites": [["Ti", "1a", 0, 0, 0], ["Ti", "1a", 0.2481, 0, 0.7498], ["Ti", "1a", 0.4985, 0, 0.5006], ["Ti", "1a", 0.7496, 0, 0.2486], ["Ti", "1b", 0.0017, 0.5, 0.5008], ["Ti", "1b", 0.2491, 0.5, 0.2484], ["Ti", "1b", 0.4999, 0.5, 0.0008], ["Ti", "1b", 0.7517, 0.5, 0.751], ["Rh", "1a", 0.187, 0, 0.5628], ["Rh", "1a", 0.6875, 0, 0.0615], ["Rh", "1a", 0.9373, 0, 0.8132], ["Rh", "1b", 0.1865, 0.5, 0.0616], ["Ir", "1a", 0.4375, 0, 0.3124], ["Ir", "1b", 0.4377, 0.5, 0.813], ["Ir", "1b", 0.688, 0.5, 0.5627], ["Ir", "1b", 0.9373, 0.5, 0.3127], ["As", "1a", 0.1251, 0, 0.3755], ["As", "1a", 0.3745, 0, 0.1239], ["As", "1a", 0.6256, 0, 0.8752], ["As", "1a", 0.8759, 0, 0.6259], ["As", "1b", 0.1239, 0.5, 0.875], ["As", "1b", 0.374, 0.5, 0.625], ["As", "1b", 0.6247, 0.5, 0.375], ["As", "1b", 0.8744, 0.5, 0.1241]], "relaxed_in": "r²SCAN", "starting_structure": "a calculated one from the Open Quantum Materials Database"}, "values": {"host_band_gap_eV": 1.73, "stable_charges": null, "transition_levels": [{"charges": "+1/0", "above_valence_band_eV": null, "below_conduction_band_eV": null}, {"charges": "0/-1", "above_valence_band_eV": null, "below_conduction_band_eV": null}, {"charges": "-1/-2", "above_valence_band_eV": 0.98, "below_conduction_band_eV": 0.75}, {"charges": "-2/-3", "above_valence_band_eV": 1.38, "below_conduction_band_eV": 0.35}]}, "ground_state": {"method": "r²SCAN", "program": "our DFT code", "energy_above_hull_meV_per_atom": 0, "magnetic_order": "none"}, "notes_on_the_results": {"notes": ["Charges from +1 to −3 were calculated, in a supercell of 96 atoms whose images lie 11.0 Å apart. There, at one mean-value k-point, away from Γ, VASP relaxed 21 defect structures with PBEsol, and then, with r²SCAN, the best at each charge that the defect held. A relaxation stops, often at its first step in the second functional, once it is predicted to gain under 4 meV more in the first or 8 meV in the second, and that gain is counted. One that runs out of steps may have up to 50 meV left. The size correction (after Kumagai and Oba) uses a static permittivity of 24. Of three sites it is on the one that is lowest at a charge of +1, by 0.00 and 0.36 eV in PBEsol. Its other charges were started only there, and on another site its levels may differ. Of the eight sites that As has, only three were calculated.", "VASP then ran HSE06 on five of the defect's structures and on the perfect cell, with the atoms held. Those are the states that were stable in r²SCAN or might become so, and the hybrid hasn't tested any other charge. The valence-band top is the perfect cell's highest level, moved by r²SCAN's step from its k-point to the true top, and the gap of 1.7 eV is HSE06's by our DFT code. These values leave out spin–orbit coupling, which narrows the ground state's gap by 0.10 eV.", "A carrier is widely spread in the hybrid. In so small a cell its exchange with itself and the size correction then make its level too deep, so that isn't settled. In our tests such acceptors came out 0.15 to 0.35 eV deeper than measured.", "As the Fermi level rises through the gap, the defect's charge seems to go from +1 to 0, then −1, then −2, then −3. (+1/0) isn't settled, and came out 0.12 eV above the valence-band top and 1.61 eV below the conduction-band bottom. (0/−1) isn't settled, and came out 0.61 eV above the valence-band top and 1.11 eV below the conduction-band bottom. (−1/−2) lies 0.98 eV above the valence-band top and 0.75 eV below the conduction-band bottom. (−2/−3) lies 1.38 eV above the valence-band top and 0.35 eV below the conduction-band bottom.", "Counting from the valence-band top, the study from r²SCAN's energies, in the same gap, has (0/−1) at 0.38 eV; (−1/−2) at 0.99 eV; (−2/−3) at 1.27 eV.", "At a charge of +1, it has 3 Ti at 1.94 to 2.63 Å and 2 Rh at 2.32 Å, where As had 3 Rh at 2.55 Å, 1 Ir at 2.56 Å and 6 Ti at 2.93 Å (of which 3 Ti are now 3.62 to 4.02 Å away, 1 Rh is now 3.70 Å away and 1 Ir is now 2.93 Å away), and lies 1.2 Å off the site. At a charge of 0, with one unpaired electron and 69% of the atoms' spin on four Ti, it has 3 Ti at 2.01 to 2.93 Å and 2 Rh at 2.20 to 2.73 Å, where As had 3 Rh at 2.55 Å, 1 Ir at 2.56 Å and 6 Ti at 2.93 Å (of which 3 Ti are now 3.54 to 4.00 Å away, 1 Rh is now 2.78 Å away and 1 Ir is now 3.85 Å away), and lies 1.3 Å off the site. At a charge of −1, it has 3 Ti at 1.98 to 2.92 Å and 1 Rh at 2.19 Å, where As had 3 Rh at 2.55 Å, 1 Ir at 2.56 Å and 6 Ti at 2.93 Å (of which 3 Ti are now 3.58 to 4.05 Å away, 2 Rh are now 2.75 to 2.82 Å away and 1 Ir is now 3.87 Å away), and lies 1.4 Å off the site. At a charge of −2, with one unpaired electron and 36% of the atoms' spin on one Ti, it has 3 Ti at 1.97 to 2.82 Å and 1 Rh at 2.19 Å, where As had 3 Rh at 2.55 Å, 1 Ir at 2.56 Å and 6 Ti at 2.93 Å (of which 3 Ti are now 3.62 to 4.07 Å away, 2 Rh are now 2.86 Å away and 1 Ir is now 3.92 Å away), and lies 1.5 Å off the site. At a charge of −3, it has 3 Ti at 1.94 to 2.73 Å and 1 Rh at 2.19 Å, where As had 3 Rh at 2.55 Å, 1 Ir at 2.56 Å and 6 Ti at 2.93 Å (of which 3 Ti are now 3.63 to 4.06 Å away, 2 Rh are now 2.90 Å away and 1 Ir is now 3.93 Å away), and lies 1.5 Å off the site.", "At a charge of +1 a carrier has a wide orbital, which in so small a cell gains up to 0.08 eV too much by exchange with itself, so it may be bound that much less.", "In r²SCAN another spin lay about as low at a charge of −3. The hybrid wasn't run with that spin, so such a charge may be more stable than it seems here."], "on_the_method": {"known_error": "Twenty donors' levels were 0.13 eV from measured ones on average, but the eight deeper than 0.1 eV were 0.3 off and the worst 1.2."}}, "run_times": {"this_property": ["Our DFT code, r²SCAN single point (24 atoms, 30 k-points): 29 s on 4 vCPUs (AMD EPYC).", "Our DFT code, HSE06 single point with band energies (24 atoms, 40 k-points, bands at 4 k-points): 4.5 min on 32 vCPUs (AMD EPYC).", "Our DFT code, r²SCAN single point with band energies (24 atoms, 48 k-points, bands at 4 k-points): 16 s on 16 vCPUs (AMD EPYC).", "Our DFT code, r²SCAN DFPT Γ-point phonons, permittivity and Born charges with their ground state (24 atoms, 70 k-points, further k-points of its own for the field's response): 5.5 min on 16 vCPUs (AMD EPYC).", "pydefect, finite-size charge corrections, 26 runs: 2 to 4 s each on 4 vCPUs, summing to 74 s.", "Its runs, timed or not, include those on the perfect crystal, and the semilocal search for the defect's structures."]}}